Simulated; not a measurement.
{"formula": "Ba2Sr3Ag2", "space_group": "C2/m", "property": "orbital make-up of the electronic states", "method": {"name": "r²SCAN, with Löwdin's projections of the states", "program": "our DFT code", "known_error": "In our tests on 61 crystals, our DFT code and VASP agreed within 0.05 eV on a centre and 1 point on a share nine times in ten, but another choice of orbitals often changes a share by 10 to 60% of itself, and typically moves a centre by 0.1 eV, or by 0.3 for an early metal's d and 0.7 for a metal's p."}, "notes": ["Our DFT code projects the states on free atoms' orbitals, made orthogonal by Löwdin's method, and our own script averages over energy, so counts and shares are approximate.", "A shell's centre is the mean energy of the middle 80% of its filled states, over all its element's atoms, and its marks are the means around their 10% and 90% points. Its count includes its share of the bonds, so a formally empty shell has one too.", "Energies are from the Fermi level, and states are counted down to −12 eV, or −17 for Ba 5p. A shell may have gaps between its marks, so its centre is a mean and needn't be a level. Weight in a distant band can pull a mark far out, and the centre too.", "Densities of states are of both spins, and are converged to about 5%, except beside narrow peaks and in dips. Those at the Fermi level are averaged over about 0.1 eV, so beside a steep edge they take in its tail.", "The rest of the states lies in shells that aren't named, such as most elements' outer s, or in no orbital, as between the atoms. Most metals' empty p shells aren't projected on, so their neighbours' counts and shares take in part of that weight.", "The empty d shells of Ba and Sr are projected on for the shares, and not for the counts.", "The d shells of Ba and Sr are wide enough to take in part of the neighbours' states, so their weight at the Fermi level can be too high.", "These states are calculated without spin–orbit coupling, which would split Ba 5p.", "The remaining notes are on the crystal's structure and ground state.", "r²SCAN can give a metal moments that are too large, or that the real one lacks, and can choose the wrong order."], "caution": "The crystal's structure or ground state is in some doubt; see the notes after the results.", "values": {"filled_shells": {"Ba 5p": {"electrons_per_atom": 6.0, "centre_eV": -14.57, "lower_mark_eV": -14.7, "upper_mark_eV": -14.5}, "Ag 4d": {"electrons_per_atom": 9.9, "centre_eV": -4.92, "lower_mark_eV": -5.0, "upper_mark_eV": -4.8}}, "states_at_the_fermi_level_per_eV_per_atom": 0.76, "mean_states_per_eV_per_atom_in_ranges_from_the_fermi_level": {"−1.5 to 0 eV": 0.67, "−0.3 to 0 eV": 0.83, "0 to 0.3 eV": 0.8, "0 to 1.5 eV": 1.24}, "shares_at_the_fermi_level_percent": {"Sr 4d": 37, "Ba 5d": 36, "Ag 4d": 1, "the rest": 27}, "states_at_the_fermi_level_per_eV_per_atom_of_its_element": {"Ba 5d": 0.95, "Sr 4d": 0.65, "Ag 4d": 0.02}}, "structure": {"cell": {"a": 14.48, "b": 4.484, "c": 10.8, "beta": 117.74}, "sites": [["Ba", "4i", 0.3321, 0, 0.1995], ["Sr", "2a", 0, 0, 0], ["Sr", "4i", 0.1209, 0, 0.4288], ["Ag", "4i", 0.3361, 0, 0.7633]], "relaxed_in": "r²SCAN", "starting_structure": "a calculated one from the Alexandria database"}, "ground_state": {"method": "r²SCAN", "program": "our DFT code", "energy_above_hull_meV_per_atom": 22, "magnetic_order": "ferromagnetic", "kind_of_order_is_decided_in_this_method": false}, "notes_on_the_results": {"notes": ["Within 1.5 eV of the Fermi level the density of states, per eV and atom and averaged over about 0.1 eV, is highest (1.54) at +0.50 eV. Within 1.5 eV of the Fermi level it is lowest (0.45) at the lower end of that range.", "The remaining notes are on the crystal's structure and ground state.", "The magnetic order is undecided, since no order with opposed spins was tried."]}, "run_times": {"this_property": ["Our DFT code, r²SCAN single point with density of states, 4 runs (7 atoms, 16×16×16 k-mesh for the density of states, spin-polarised): from 7.4 min (9×9×9 k-mesh) to 23 min (13×13×13 k-mesh) on 32 vCPUs, summing to 48 min.", "Our DFT code, r²SCAN single point with density of states, with its SCF unconverged, 2 runs (7 atoms, 13×13×13 k-mesh, 16×16×16 k-mesh for the density of states, spin-polarised): 14 min each on 16 vCPUs (AMD EPYC).", "Together these used 33 vCPU-hours.", "Of these, the runs added for the analysis of the shells (methods run: r²SCAN) used 20 vCPU-hours.", "Of these, the runs added for the analysis of the Fermi level (methods run: r²SCAN) used 13 vCPU-hours.", "A calculation may also rest on runs that weren't added for it."]}}